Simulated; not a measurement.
{"formula": "ZrZnSb2", "space_group": "Amm2", "property": "band gap", "method": {"name": "HSE06, without phonons or spin–orbit coupling", "program": "dft", "known_error": "In our tests HSE06 closed several narrow gaps, of up to 0.3 eV, and an optical one of 0.75 eV. A zero can also be false where the real crystal has a lower symmetry."}, "structure": {"cell": {"a": 4.081, "b": 3.905, "c": 11.291}, "sites": [["Zr", "2a", 0, 0, 0], ["Zn", "2b", 0.5, 0, 0.1856], ["Sb", "2a", 0, 0, 0.7077], ["Sb", "2b", 0.5, 0, 0.4248]], "relaxed_in": "r²SCAN", "starting_structure": "a calculated one from the Alexandria database"}, "values": {"band_gap_eV": 0.0, "band_gap_with_spin_orbit_eV": null}, "ground_state": {"method": "r²SCAN", "program": "dft", "energy_above_hull_meV_per_atom": 65, "band_gap_eV": 0.0, "band_gap_with_spin_orbit_eV": 0.0, "magnetic_order": "none"}, "notes_on_the_results": {"notes": ["HSE06 with spin–orbit coupling wasn't run, since so plain a metal would have no gap with it either.", "The remaining notes are on the crystal's structure and ground state.", "The crystal's relaxation began in space group Pm with 4 atoms in the primitive cell, and ended within 0.03 Å of the higher symmetry of space group Amm2."]}, "run_times": {"this_property": ["HSE06 single point with band energies (4 atoms, 180 k-points, bands at 9 k-points): 18 s on 16 vCPUs (AMD EPYC)."]}}